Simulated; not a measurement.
{"formula": "Mg2Rh4Si3", "space_group": "Cmce", "property": "plasma frequency and Fermi velocity", "method": {"name": "r²SCAN", "program": "The DFT code and BoltzTraP2 26.3.1", "known_error": "In our tests on 28 metals, its plasma frequencies missed the measured ones by 13% in the median and were mostly too high, most of all in the magnets Fe and FeSn, at 1.7 and 2.6 times the measured."}, "notes": ["BoltzTraP2 interpolated the bands from 2412 irreducible k-points. The sums over the Fermi surface are at 300 K, without spin–orbit coupling. The plasma frequency is Drude's, unscreened. All electrons are taken to have one mean free path λ, which isn't calculated. Correlations that make electrons heavier are left out."], "structure": {"cell": {"a": 5.505, "b": 13.565, "c": 7.048}, "sites": [["Mg", "8f", 0, 0.1057, 0.4231], ["Rh", "8e", 0.25, 0.4445, 0.25], ["Rh", "8f", 0, 0.1805, 0.0311], ["Si", "4a", 0, 0, 0], ["Si", "8e", 0.25, 0.2731, 0.25]], "relaxed_in": "r²SCAN", "starting_structure": "a calculated one from the Alexandria database"}, "values": {"plasma_frequency_eV": 3.11, "rms_fermi_velocity_1e5_m_per_s": 3.59, "resistivity_times_mean_free_path_1e-16_ohm_m2": 19.8, "lowest_plasma_frequency_eV": 2.71, "highest_plasma_frequency_eV": 3.55, "resistivity_times_mean_free_path_along_best_axis_1e-16_ohm_m2": 14.8, "resistivity_times_mean_free_path_along_worst_axis_1e-16_ohm_m2": 26.9}, "ground_state": {"method": "r²SCAN", "program": "dft", "energy_above_hull_meV_per_atom": 42, "magnetic_order": "none"}, "notes_on_the_results": {"notes": ["The plasma frequency is 3.55 eV along c, 3.00 along a and 2.71 along b, with a root mean square of 3.11. On their own k-mesh, these sums have 0.42 states per eV and atom at the Fermi level.", "The resistivity times λ is 14.8 × 10⁻¹⁶ Ω m² along c, 21.3 along a and 26.9 along b, with a harmonic mean of 19.8."]}, "run_times": {"this_property": ["r²SCAN single point with band energies, 11 runs (18 atoms, 160 k-points): from 12 s (bands at 70 k-points) to 50 s (bands at 941 k-points) on 16 vCPUs (AMD EPYC), summing to 5.7 min.", "BoltzTraP2, band interpolation and Boltzmann transport, 5 runs (18 atoms, 8 bands): from 2 s (70 irreducible k-points) to 29 s (2,412 irreducible k-points) on 4 vCPUs (Intel Xeon), summing to 43 s.", "Together these used 95 vCPU-minutes."]}}